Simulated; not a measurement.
{"formula": "Ta5Nb6Sb", "space_group": "Immm", "property": "electric field gradients and quadrupole couplings", "method": {"name": "r²SCAN", "program": "dft", "known_error": "In our tests on 74 crystals, 83 quadrupole couplings of various elements lay typically 10% from the measured ones, and within 25% four times in five, though small ones can be far off."}, "notes": ["The gradients are for atoms at rest. Vzz is the tensor's principal value of largest size. A coupling is the size of eQVzz/h, for the isotope's tabulated quadrupole moment Q (Stone, IAEA, INDC(NDS)-0833, 2021). A site's number counts its element's sites in the structure's order.", "Spin–orbit coupling is left out, which can move the gradients at and beside Ta and Sb. In our tests it moved some heavy elements' by next to nothing, and Bi's in Bi₂Se₃ by over half."], "caution": "Some of these results are doubtful; see the notes after them.", "structure": {"cell": {"a": 4.671, "b": 6.665, "c": 14.062}, "sites": [["Ta", "2a", 0, 0, 0], ["Ta", "4i", 0, 0, 0.3376], ["Ta", "4j", 0.5, 0, 0.1686], ["Nb", "4h", 0, 0.2647, 0.5], ["Nb", "8l", 0, 0.2445, 0.1696], ["Sb", "2d", 0.5, 0, 0.5]], "relaxed_in": "r²SCAN", "starting_structure": "a calculated one from the Alexandria database"}, "values": {"sites": {"Ta1": {"Vzz_1e21_V_per_m2": 32.7, "asymmetry": 0.06, "isotope": "181Ta", "quadrupole_coupling_size_MHz": 2505, "highest_NQR_line_MHz": 536}, "Ta2": {"Vzz_1e21_V_per_m2": -15.8, "asymmetry": 0.18, "isotope": "181Ta", "quadrupole_coupling_size_MHz": 1208, "highest_NQR_line_MHz": 258}, "Ta3": {"Vzz_1e21_V_per_m2": -2.05, "asymmetry": 0.44, "isotope": "181Ta", "quadrupole_coupling_size_MHz": 157, "highest_NQR_line_MHz": 33.0}, "Nb1": {"Vzz_1e21_V_per_m2": -4.64, "asymmetry": 0.95, "isotope": "93Nb", "quadrupole_coupling_size_MHz": 35.9, "highest_NQR_line_MHz": 5.52}, "Nb2": {"Vzz_1e21_V_per_m2": 3.46, "asymmetry": 0.33, "isotope": "93Nb", "quadrupole_coupling_size_MHz": 26.8, "highest_NQR_line_MHz": 4.42}, "Sb": {"Vzz_1e21_V_per_m2": 3.16, "asymmetry": 0.67, "Vzz_axis": "along b", "isotope": "121Sb", "quadrupole_coupling_size_MHz": 41.5, "highest_NQR_line_MHz": 11.6}}}, "ground_state": {"method": "r²SCAN", "program": "dft", "energy_above_hull_meV_per_atom": 86, "magnetic_order": "none"}, "notes_on_the_results": {"notes": ["By Löwdin's projections, Sb's p orbital along the axis of Vzz holds 1.14 electrons, and the two across it 1.18 each on average. These counts move charge from anions to cations, so they compare only between sites with like neighbours, and to about 0.03 electron. In our tests an imbalance of under 0.2 electron followed the gradient poorly.", "At Ta1, Ta2, Ta3, Nb1 and Nb2, a coarser mesh of k-points may change the gradient by up to a quarter, or by 0.04 × 10²¹ V/m² where it is small.", "Where the asymmetry is near 1, Vzz's sign and axis say little."]}, "run_times": {"this_property": ["r²SCAN single point with electric field gradients, 2 runs (12 atoms): 6 s (432 k-points) and 23 s (960 k-points) on 16 vCPUs.", "r²SCAN single point (12 atoms, 432 k-points): 9 s on 16 vCPUs (AMD EPYC).", "Together these used 10 vCPU-minutes."]}}